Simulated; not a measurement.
{"formula": "NH4Zn(NH3)PO4", "space_group": "P2_1/c", "property": "band gap", "method": {"name": "HSE06, without phonons or spin–orbit coupling, but for the values that name the coupling", "program": "dft"}, "notes": ["Coordinates of k are in the reciprocal axes of the conventional cell."], "values": {"band_gap_eV": 6.18, "gap_type": "direct", "valence_top_at": "Γ", "conduction_bottom_at": "Γ", "least_direct_gap_eV": 6.18, "band_gap_with_spin_orbit_eV": 6.18}, "structure": {"cell": {"a": 5.129, "b": 6.155, "c": 16.262, "beta": 90.86}, "sites": [["Zn", "4e", 0.1922, 0.2243, 0.445], ["P", "4e", 0.3126, 0.0271, 0.6154], ["O", "4e", 0.1729, 0.6842, 0.0884], ["O", "4e", 0.2159, 0.2242, 0.5638], ["O", "4e", 0.2597, 0.0796, 0.7065], ["O", "4e", 0.3921, 0.0008, 0.3941], ["N", "4e", 0.2242, 0.531, 0.7227], ["N", "4e", 0.2709, 0.5207, 0.3995], ["H", "4e", 0.059, 0.5587, 0.7577], ["H", "4e", 0.1289, 0.6324, 0.4125], ["H", "4e", 0.2121, 0.6212, 0.6689], ["H", "4e", 0.2347, 0.1352, 0.2108], ["H", "4e", 0.2819, 0.5134, 0.3369], ["H", "4e", 0.3903, 0.572, 0.7556], ["H", "4e", 0.4423, 0.5876, 0.42]], "relaxed_in": "r²SCAN+rVV10", "starting_structure": "a measured one from the Crystallography Open Database"}, "ground_state": {"method": "r²SCAN+rVV10", "program": "dft", "energy_above_hull_meV_per_atom": 0, "band_gap_eV": 4.79, "magnetic_order": "none"}, "notes_on_the_results": {"notes": ["The valence bands are as high at a point near k = (0.5, 0.33, 0), to within 0.01 eV.", "Spin–orbit coupling doesn't change the gap in r²SCAN on this structure, and so is taken not to change HSE06's."], "on_the_method": {"known_error": "In our tests on 19 crystals other than halides to which it gave over 6 eV, HSE06 missed the measured gap, mostly an edge of absorption, by 0.65 eV on average, and was usually too narrow."}}, "run_times": {"this_property": ["HSE06 single point with band energies (60 atoms, 12 k-points, bands at 6 k-points): 28 s on 16 vCPUs (AMD EPYC).", "r²SCAN single point, 2 runs (60 atoms): 9 s (18 k-points) and 14 s (80 k-points) on 16 vCPUs (AMD EPYC).", "r²SCAN single point with band energies, 2 runs (60 atoms, 18 k-points): 13 s (bands at 25 k-points) and 24 s (bands at 57 k-points) on 16 vCPUs (AMD EPYC).", "r²SCAN+SOC single point with band energies (60 atoms, 18 k-points, with a search for the band edges over many further k-points): 28 s on 16 vCPUs (AMD EPYC).", "Together these used 31 vCPU-minutes.", "Of these, the runs added for a study of the band edges with spin–orbit coupling (methods run: r²SCAN, r²SCAN+SOC) used 23 vCPU-minutes.", "A calculation may also rest on runs that weren't added for it."]}}